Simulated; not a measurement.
{"formula": "Co2GaAl", "space_group": "P4/mmm", "property": "electric field gradients and quadrupole couplings", "method": {"name": "r²SCAN", "program": "dft", "known_error": "In our tests on 74 crystals, none a known magnet or with a U, 83 quadrupole couplings lay typically 10% from the measured ones, but small ones can be far off, and in four salts with nearly degenerate d orbitals Fe's Mössbauer splittings were mostly 1.6 to 3 times too large."}, "notes": ["The gradients are for atoms at rest. Vzz is the tensor's principal value of largest size. A coupling is the size of eQVzz/h, for the isotope's tabulated quadrupole moment Q (Stone, IAEA, INDC(NDS)-0833, 2021).", "The gradients are those of the magnetic state, whose order, uneven filling of the orbitals or slight distortion can give a site a gradient or an asymmetry that the structure's symmetry forbids. Where it makes a site's atoms differ, the largest is given. An NQR line leaves out the hyperfine field of that order, which would split it.", "The remaining notes are on the crystal's structure and ground state.", "r²SCAN can give a metal moments that are too large, or that the real one lacks, and can choose the wrong order."], "caution": "Some of these results are doubtful; see the notes after them.", "structure": {"cell": {"a": 2.868, "c": 5.591}, "sites": [["Co", "2g", 0, 0, 0.2491], ["Ga", "1c", 0.5, 0.5, 0], ["Al", "1d", 0.5, 0.5, 0.5]], "relaxed_in": "r²SCAN", "starting_structure": "a calculated one from the Materials Project"}, "values": {"sites": {"Co": {"Vzz_1e21_V_per_m2": -1.25, "asymmetry": 0.0, "isotope": "59Co", "quadrupole_coupling_size_MHz": 12.7, "highest_NQR_line_MHz": 2.72}, "Ga": {"Vzz_1e21_V_per_m2": -0.45, "asymmetry": 0.0, "isotope": "69Ga", "quadrupole_coupling_size_MHz": 1.87, "highest_NQR_line_MHz": 0.936}, "Al": {"Vzz_1e21_V_per_m2": 0.57, "asymmetry": 0.0, "Vzz_axis": "along c", "isotope": "27Al", "quadrupole_coupling_size_MHz": 2.04, "highest_NQR_line_MHz": 0.611}}}, "ground_state": {"method": "r²SCAN", "program": "dft", "energy_above_hull_meV_per_atom": 0, "magnetic_order": "antiferromagnetic"}, "notes_on_the_results": {"notes": ["By Löwdin's projections, Al's p orbital along the axis of Vzz holds 0.77 electrons, and the two across it 0.81 each on average. These counts move charge from anions to cations, so they compare only between sites with like neighbours, and to about 0.03 electron. In our tests an imbalance of under 0.2 electron followed the gradient poorly.", "At Co and Ga, a coarser mesh of k-points may change the gradient by up to a quarter, or by 0.04 × 10²¹ V/m² where it is small."]}, "run_times": {"this_property": ["r²SCAN single point with electric field gradients, 2 runs (4 atoms, spin-polarised): 51 s (8,000 k-points) and 1.9 min (21,866 k-points) on 16 vCPUs (AMD EPYC).", "r²SCAN single point (4 atoms, 4,608 k-points, spin-polarised): 2.1 min on 4 vCPUs (AMD EPYC).", "Together these used 53 vCPU-minutes."]}}